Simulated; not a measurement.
{"formula": "TiRu", "space_group": "Pm-3m", "property": "vacancy", "of": {"defect": "Ti vacancy", "charge": 0}, "method": {"name": "r²SCAN supercell, relaxed in a fixed cell", "program": "dft", "known_error": "In 25 pure metals the vacancy's energy was 0.3 eV from the measured one on average and up to 1.1 eV off; no alloy or metallic compound was checked, and of magnetic compounds only two oxides, whose O vacancies were 0.3 and 0.9 eV too high."}, "notes": ["It is in a supercell of 64 atoms that repeats every 10.6 Å.", "In the compound the chemical potential of Ti is at most its element's, and wherever it is lower, the vacancy costs less by as much."], "structure": {"cell": {"a": 3.066}, "sites": [["Ti", "1a", 0, 0, 0], ["Ru", "1b", 0.5, 0.5, 0.5]], "relaxed_in": "r²SCAN", "starting_structure": "a measured one from the Crystallography Open Database"}, "values": {"formation_energy_with_its_atom_put_in_its_element_eV": 3.96, "the_same_with_no_atom_moved_eV": 4.39, "element_as": "ω-Ti (space group P6/mmm, lower in r²SCAN than its usual form)", "change_of_net_moment_muB": 0.0}, "ground_state": {"method": "r²SCAN", "program": "dft", "energy_above_hull_meV_per_atom": 0, "magnetic_order": "none"}, "notes_on_the_results": {"notes": ["Relaxing moves the nearest atoms: 8 Ru by 0.03 Å outwards on average; 6 Ti by 0.10 Å inwards on average.", "A learned potential (PET-OMat) gave DFT its first guess, and found no other low minimum by pushing the atoms around this vacancy."]}, "run_times": {"this_property": ["The learned potential PET-OMat, relaxations of a supercell with a vacancy (63 atoms, 1 defect position): 23 s on 16 vCPUs (Intel Xeon).", "r²SCAN relaxation in a fixed cell, 2 runs (3×3×3 k-mesh, 4 steps): 51 s (64 atoms) and 58 s (63 atoms) on 16 vCPUs (AMD EPYC).", "r²SCAN single point, 4 runs (63 atoms): from 16 s (3×3×3 k-mesh) to 2.0 min (6×6×6 k-mesh) on 16 vCPUs, summing to 4.2 min.", "r²SCAN single point, 2 runs (2 atoms): 1 s (864 k-points) and 4 s (6,912 k-points) on 4 vCPUs (AMD EPYC).", "Together these used 1.7 vCPU-hours.", "Its runs, timed or not, include those on the perfect crystal, but not any shared ones behind its element's energy."]}}